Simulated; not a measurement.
{"formula": "Ac2Ni2In", "space_group": "Cmmm", "property": "orbital make-up of the electronic states", "method": {"name": "r²SCAN, with Löwdin's projections of the states", "program": "our DFT code", "known_error": "In our tests on 61 crystals, our DFT code and VASP agreed within 0.05 eV on a centre and 1 point on a share nine times in ten, but another choice of orbitals often changes a share by 10 to 60% of itself, and typically moves a centre by 0.1 eV, or by 0.3 for an early metal's d and 0.7 for a metal's p."}, "notes": ["Our DFT code projects the states on free atoms' orbitals, made orthogonal by Löwdin's method, and our own script averages over energy, so counts and shares are approximate.", "A shell's centre is the mean energy of the middle 80% of its filled states, over all its element's atoms, and its marks are the means around their 10% and 90% points. Its count includes its share of the bonds, so a formally empty shell has one too.", "Energies are from the Fermi level, and states are counted down to −12 eV, or −17 for Ac 6d, In 5s and In 5p. A shell may have gaps between its marks, so its centre is a mean and needn't be a level. Weight in a distant band can pull a mark far out, and the centre too.", "Densities of states are of both spins, and are converged to about 5%, except beside narrow peaks and in dips. Those at the Fermi level are averaged over about 0.1 eV, so beside a steep edge they take in its tail.", "The rest of the states lies in shells that aren't named, such as most elements' outer s, or in no orbital, as between the atoms. Most metals' empty p shells aren't projected on, so their neighbours' counts and shares take in part of that weight.", "The d shell of Ac is wide enough to take in part of the neighbours' states, so its weight in the filled states and at the Fermi level can be too high.", "The f shell of Ac is empty in the free atom, so its count is mixed in from other states, and its weight in the filled states and at the Fermi level depends much on the projection.", "These states are calculated without spin–orbit coupling, which would split In 5p."], "structure": {"cell": {"a": 4.118, "b": 15.158, "c": 4.102}, "sites": [["Ac", "4i", 0, 0.136, 0], ["Ni", "4j", 0, 0.2935, 0.5], ["In", "2c", 0.5, 0, 0.5]], "relaxed_in": "r²SCAN", "starting_structure": "a calculated one from the Open Quantum Materials Database"}, "values": {"filled_shells": {"Ac 6d": {"electrons_per_atom": 2.3, "centre_eV": -2.3, "lower_mark_eV": -5.8, "upper_mark_eV": -0.4}, "Ac 5f": {"electrons_per_atom": 0.4, "centre_eV": -1.8, "lower_mark_eV": -4.2, "upper_mark_eV": -0.4}, "Ni 3d": {"electrons_per_atom": 8.9, "centre_eV": -1.66, "lower_mark_eV": -2.5, "upper_mark_eV": -0.7}, "In 5s": {"electrons_per_atom": 1.2, "centre_eV": -5.38, "lower_mark_eV": -6.4, "upper_mark_eV": -2.7}, "In 5p": {"electrons_per_atom": 1.9, "centre_eV": -1.81, "lower_mark_eV": -8.4, "upper_mark_eV": -0.4}}, "states_at_the_fermi_level_per_eV_per_atom": 0.66, "mean_states_per_eV_per_atom_in_ranges_from_the_fermi_level": {"−1.5 to 0 eV": 1.48, "−0.3 to 0 eV": 0.72, "0 to 0.3 eV": 0.62, "0 to 1.5 eV": 0.77}, "shares_at_the_fermi_level_percent": {"Ac 6d": 35, "Ni 3d": 28, "In 5p": 16, "Ac 5f": 7, "In 5s": 1, "the rest": 13}, "states_at_the_fermi_level_per_eV_per_atom_of_its_element": {"Ac 6d": 0.57, "Ac 5f": 0.12, "Ni 3d": 0.46, "In 5s": 0.037, "In 5p": 0.53}}, "ground_state": {"method": "r²SCAN", "program": "our DFT code", "energy_above_hull_meV_per_atom": 6, "magnetic_order": "none"}, "notes_on_the_results": {"notes": ["Within 1.5 eV of the Fermi level the density of states, per eV and atom and averaged over about 0.1 eV, is highest (2.59) at −1.40 eV. It stays above half of that from −2.58 to −0.88 eV, which reaches beyond those 1.5 eV. Within 1.5 eV of the Fermi level it is lowest (0.60) at +0.20 eV."]}, "run_times": {"this_property": ["Our DFT code, r²SCAN single point with density of states (5 atoms, 9×9×9 k-mesh, 4,624-point k-mesh for the density of states): 52 s on 16 vCPUs (Intel Xeon)."]}}